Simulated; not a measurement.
{"formula": "Sr6RhPd2", "space_group": "P2_1/c", "property": "relaxed structure and formation energy", "method": {"name": "r²SCAN", "program": "dft", "known_error": "On alloys and other crystals with few anions or none in our tests, it missed measured formation enthalpies by 0.05 eV per atom and volumes by 1.5% on average. Its competing phases and elements may have used any of our builds. Put on one zero, their energies agreed within 0.13 meV per atom in nine of ten, but about one magnetic run in fifty ended in another state."}, "notes": ["A learned potential took the relaxation's first steps, and DFT finished it. No distortion of lower symmetry was looked for, except any that an order of spins or orbitals brings, so the crystal may be unstable against one.", "The hull is built from a list of measured and predicted phases of these elements, in the same method. Most of those were relaxed by a learned potential and then loosely by DFT, which in a few left the potential's cell as it was.", "In our tests the cohesive energies of 22 transition metals missed by 0.4 eV per atom on average, and a compound carries its elements' errors in proportion.", "The states at the Fermi level are averaged over about 0.1 eV.", "A label such as Sr1 counts that element's sites, in the structure's order.", "The formation energy is relative to fcc Sr (ferromagnetic in r²SCAN, unlike the real metal; the moments lower that metal by about 8 meV per Sr atom), fcc Rh and fcc Pd (ferromagnetic in r²SCAN, unlike the real metal; the moments lower that metal by about 10 meV per Pd atom).", "Our list of phases has no other structure of this formula, so none was compared."], "values": {"formation_energy_eV_per_atom": -0.337, "energy_above_hull_meV_per_atom": 44, "cohesive_energy_eV_per_atom": 3.05, "band_gap_eV": 0.0, "states_at_fermi_level_per_eV_per_atom": 0.57, "unenhanced_sommerfeld_coefficient_mJ_per_K2_per_mol_of_atoms": 1.35, "density_g_per_cm3": 4.4, "volume_Å3_per_atom": 35.32, "magnetic_order": "none", "dimensions_of_bonding": 3, "is_polar": false, "nearest_neighbours_Å": {"Sr–Rh": 2.85, "Sr–Pd": 3.08}, "neighbours": {"Sr1": "1 Rh at 2.92 Å and 3 Pd (1 at 3.15, 1 at 3.41 and 1 at 3.64 Å)", "Sr2": "1 Rh at 2.85 Å and 2 Pd at 3.18 and 3.21 Å", "Sr3": "1 Rh at 2.92 Å and 2 Pd at 3.08 and 3.16 Å", "Rh": "6 Sr (2 at 2.85 and 4 at 2.92 Å) [octahedron]", "Pd": "7 Sr at 3.08 to 3.64 Å"}, "shortest_distances_of_other_pairs_Å": {"Sr–Sr": 3.86}, "lowest_mixture_of_other_formulas": [{"formula": "Sr3Pd2", "space_group": "R-3", "share_of_atoms": 0.556, "formation_energy_eV_per_atom": -0.538, "structure_is_by_analogy": true}, {"formula": "Sr5Rh2", "space_group": "C2/c", "share_of_atoms": 0.259, "formation_energy_eV_per_atom": -0.195, "structure_is_from": "Alexandria"}, {"formula": "Sr4Rh", "space_group": "Cmce", "share_of_atoms": 0.185, "formation_energy_eV_per_atom": -0.169, "structure_is_from": "OQMD"}], "energy_above_that_mixture_meV_per_atom": 44}, "structure": {"cell": {"a": 7.246, "b": 8.105, "c": 12.989, "beta": 123.54}, "sites": [["Sr", "4e", 0.0973, 0.183, 0.4333], ["Sr", "4e", 0.2503, 0.666, 0.4231], ["Sr", "4e", 0.398, 0.0498, 0.2463], ["Rh", "2a", 0, 0, 0], ["Pd", "4e", 0.1896, 0.1143, 0.7352]], "relaxed_in": "r²SCAN", "before_relaxation": {"source": "a calculated one from the Alexandria database", "space_group": "P2_1/c", "cell": {"a": 7.238, "b": 8.168, "c": 12.951, "beta": 123.6}, "sites": [["Sr", "4e", 0.0984, 0.1825, 0.4346], ["Sr", "4e", 0.2564, 0.6676, 0.4251], ["Sr", "4e", 0.3987, 0.0473, 0.2483], ["Rh", "2a", 0, 0, 0], ["Pd", "4e", 0.189, 0.1153, 0.737]]}}, "notes_on_the_results": {"notes": ["No lower state came from starting with parallel spins."]}, "run_times": {"relaxation_and_ground_state": ["The learned potential PET-MAD, first guess at the structure, which DFT may not use (18 atoms): 16 s on 4 vCPUs (AMD EPYC).", "r²SCAN single point, 4 runs (18 atoms): from 10 s (60 k-points, light settings) to 29 s (24 k-points, spin-polarised) on 16 vCPUs, summing to 84 s.", "r²SCAN relaxation, 3 runs (18 atoms): from 16 s (140 k-points, 2 steps) to 21 s (72 k-points, 4 steps) on 16 vCPUs (AMD EPYC), summing to 54 s.", "r²SCAN single point with band energies (18 atoms, 72 k-points, bands at 136 k-points): 24 s on 16 vCPUs (AMD EPYC).", "Together these used 44 vCPU-minutes."]}}